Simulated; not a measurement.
{"material": "Pm-3m ScAl₃(111) on Pm-3m ZrRh₃(111)", "family": "joints between two conductors", "design": {"substrate": "ZrRh3", "film": "ScAl3", "fit": 1}, "method": "One abrupt interface between two stoichiometric slabs in vacuum, at 0 K, with the film strained to the substrate. Indices are on the axes of each space group's standard setting. Each crystal was relaxed beforehand in r²SCAN+rVV10 in VASP. The learned potential PET-MAD ranked its faces and endings, and with D3 chose the arrangement, and but for magnetic metals and some other magnets set the film's thinning and inner displacements and each slab's far face, which DFT holds as they are. r²SCAN+rVV10 in our DFT code (PAW, 480 eV, dipole correction) relaxed up to 6 Å on each side of the interface, and the same atoms of each slab alone, for up to three pairs of endings. The values are those of the pair with the highest work of separation less the cost of its two cuts, which is the potential's less what the bare slabs gain in DFT.", "check_against_measurements": {"summary": "The works were compared with published values for 30 pairs. The 6 pairs of solid elements, whose values rest on estimated surface energies, were 0.27 J/m² off (root mean square), but the 24 of a metal on a carbide, nitride or boride, mostly measured as liquid drops and then raised by 28% (the median by which the solid metals' calculated surface energies exceed their liquids' measured surface tensions), were 1.3 J/m² too high on average, and their differences hardly beat predicting none (1.15 against 1.26 J/m²). The work functions of 41 faces, nearly all of elements, were 0.31 eV off, and 0.11 eV too low on average. Works between other compounds, and the distance, are unchecked. About a fifth of the library was added after this comparison: most of its magnets, ordered alloys and semimetals, every crystal of over 24 atoms, and those with Pr, Nd or a noble gas.", "properties": {"work of separation": {"bar": "missed, with an error in a change of 1.18 J/m², against a bar of 0.45 and 1.44 for predicting no change", "least_change_taken_as_resolved": "1.45 J/m²"}, "contact potential": {"bar": "missed, with an error in a change of 0.41 eV, against a bar of 0.30 and 0.82 for predicting no change", "least_change_taken_as_resolved": "0.45 eV"}}}, "warnings": ["Nothing tests how far the two crystals would react in time, or whether this interface could be grown. Other faces, endings or oxygen contents can give very different values."], "substrate": {"formula": "ZrRh3", "space_group": "Pm-3m", "lattice_lengths_A": [3.922, 3.922, 3.922], "face": "(111)", "cells_in_the_ending": 1, "outer_planes_before_relaxing": "ZrRh₃, ZrRh₃ at 2.3 Å", "on_the_relaxed_bare_face": "each element's outermost atom lies at a depth of 0.0 Å for Rh and 0.1 Å for Zr", "bare_work_function_eV": 4.52}, "film": {"formula": "ScAl3", "space_group": "Pm-3m", "lattice_lengths_A": [4.079, 4.079, 4.079], "face": "(111)", "cells_in_the_ending": 1, "outer_planes_before_relaxing": "ScAl₃, ScAl₃ at 2.4 Å", "on_the_relaxed_bare_face": "each element's outermost atom lies at a depth of 0.0 Å for Al and 0.2 Å for Sc", "note": "The lattice lengths are the unstrained crystal's, and the bare levels the strained film's.", "bare_work_function_eV": 4.43}, "fit": "1 cell of ScAl₃(111) on 1 of ZrRh₃(111), with [01-1] along [10-1], in 26.6 Å² and 44 atoms; the film is strained by −3.9% and −3.9% in the plane and +1.7% along its normal", "values": {"work_of_separation_J_per_m2": 4.65, "shortest_distance_across_A": 2.62, "contact_potential_eV": -0.09}, "standard_errors": {}, "definitions": {"work_of_separation_J_per_m2": "The energy to part the interface into two relaxed slabs, with the film still strained.", "shortest_distance_across_A": "The shortest distance between an atom of the substrate and one of the film.", "contact_potential_eV": "The film's work function less the substrate's, on the bare faces that join."}, "search": ["the learned potential PET-MAD, with D3's dispersion, relaxed 32 placings, and has a work of separation of 4.90 J/m² for this one", "ZrRh₃ ends, before relaxing and in one cell of its face, in ZrRh₃, ZrRh₃ at 2.3 Å", "ScAl₃ ends, before relaxing and in one cell of its face, in ScAl₃, ScAl₃ at 2.4 Å"], "other_endings": [], "bonding": "shortest distance across 2.62 Å (Al–Rh, the film's atom first); contacts within 1.17 times their covalent radii and 0.7 Å of both atoms' shortest: Al–Rh 22.5 per nm² at 2.62–2.63 Å, Sc–Rh 11.3 per nm² at 2.67–2.68 Å, Al–Zr 11.3 per nm² at 2.91 Å", "structure": {"cell_A": [[5.546, 0.0, 0.0], [-2.773, 4.803, 0.0], [0.0, 0.0, 38.4]], "symbols": "Zr Rh Rh Rh Zr Rh Rh Rh Zr Rh Rh Rh Zr Rh Rh Rh Zr Rh Rh Rh Zr Rh Rh Rh Sc Al Al Al Sc Al Al Al Sc Al Al Al Sc Al Al Al Sc Al Al Al", "substrate_atoms": 24, "positions_from_the_learned_potential_A": [[2.78, 1.6, 7.69], [-1.38, 4.0, 7.66], [0.0, 1.61, 7.67], [1.38, 4.0, 7.66], [-0.0, 3.21, 9.87], [4.15, 0.8, 9.87], [2.77, 3.2, 9.87], [1.39, 0.81, 9.87], [2.77, 4.8, 12.13], [1.39, 2.4, 12.13], [0.0, 4.8, 12.13], [-1.39, 2.4, 12.13], [2.77, 1.6, 14.35], [-1.39, 4.0, 14.39], [0.0, 1.6, 14.39], [1.38, 4.0, 14.39], [-0.0, 3.2, 16.68], [4.14, 0.81, 16.63], [2.77, 3.18, 16.63], [1.4, 0.81, 16.63], [2.77, 4.8, 18.7], [1.4, 2.39, 18.99], [2.77, 0.01, 18.98], [4.14, 2.39, 18.98], [-0.01, 3.2, 30.61], [2.77, 3.21, 30.74], [1.37, 0.79, 30.73], [4.17, 0.79, 30.73], [2.77, 1.6, 28.22], [-0.0, 1.59, 28.28], [1.39, 4.0, 28.28], [-1.39, 4.0, 28.28], [2.77, 4.8, 25.88], [-0.0, 4.8, 25.88], [4.16, 2.4, 25.88], [1.38, 2.4, 25.88], [-0.0, 3.2, 23.52], [2.77, 3.2, 23.48], [1.39, 0.8, 23.48], [4.16, 0.8, 23.48], [2.77, 1.6, 21.12], [-0.0, 1.63, 21.06], [1.36, 3.99, 21.06], [-1.36, 3.98, 21.06]], "relaxed_positions_A": [[2.78, 1.6, 7.69], [-1.38, 4.0, 7.66], [0.0, 1.61, 7.67], [1.38, 4.0, 7.66], [-0.0, 3.21, 9.87], [4.15, 0.8, 9.87], [2.77, 3.2, 9.87], [1.39, 0.81, 9.87], [2.77, 4.8, 12.13], [1.39, 2.4, 12.13], [0.0, 4.8, 12.13], [-1.39, 2.4, 12.13], [2.78, 1.6, 14.35], [-1.38, 4.0, 14.39], [0.0, 1.61, 14.39], [1.38, 4.0, 14.39], [0.0, 3.2, 16.69], [4.15, 0.81, 16.64], [2.78, 3.17, 16.64], [1.42, 0.81, 16.64], [2.78, 4.8, 18.68], [1.41, 2.39, 19.0], [2.78, 0.02, 19.0], [4.14, 2.38, 19.0], [0.01, 3.19, 30.66], [2.79, 3.2, 30.79], [1.39, 0.78, 30.79], [4.19, 0.78, 30.79], [2.79, 1.59, 28.27], [0.02, 1.58, 28.33], [1.41, 3.99, 28.33], [-1.38, 3.99, 28.34], [2.79, 4.79, 25.93], [0.02, 4.79, 25.93], [4.18, 2.39, 25.93], [1.4, 2.39, 25.93], [0.01, 3.2, 23.56], [2.78, 3.2, 23.53], [1.39, 0.79, 23.53], [4.17, 0.79, 23.53], [2.78, 1.6, 21.16], [0.0, 1.64, 21.09], [1.36, 3.98, 21.09], [-1.34, 3.98, 21.08]], "largest_force_eV_per_A": 0.026}, "run_times": ["structure search with the learned potential PET-MAD and D3 (44 atoms): 111 s on 16 vCPUs (AMD EPYC).", "r²SCAN+rVV10 relaxation of a slab in our DFT code, 3 runs (20 to 44 atoms): 47 to 83 s each on 16 vCPUs (Intel Xeon).", "r²SCAN+rVV10 single point of a slab in our DFT code, 3 runs (20 to 44 atoms): 16 to 87 s each on 16 vCPUs (AMD EPYC, Intel Xeon)."]}